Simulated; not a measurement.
{"material": "amorphous SiO₂/largely crystalline HfO₂ with an oxide layer of 50% Ag and 50% Lu, at 10.9×10¹⁴ cations/cm²", "family": "thinner and thicker dipole layers between amorphous silica and largely crystalline hafnia", "design": {"dopant": "Lu", "codopant": "Ag", "share": 50, "cations": 12}, "added_cations_1e14_per_cm2": {"Ag": 5.44, "Lu": 5.44}, "method": "Learned potentials made this structure. NEP89 quenched the two films, and PET-MAD relaxed them, and then, with every mass set to 25 u, melted the middle of the stack at 5000 K, held it at 3200 K for 4.5 ps, cooled it to 1400 K in 9 ps and then to 100 K, and relaxed it. r²SCAN at 500 eV (PAW, Γ point, dipole correction) then relaxed it for up to 12 steps, towards 0.12 eV/Å. Atoms tagged 0 stayed where the potentials put them, and those tagged 2 moved as one body. The undoped stacks' and crystalline oxides' values were calculated beforehand in the DFT code, with the same PAW files. A threshold shift is the vacuum step of a blank, which is the same stack with a layer of HfO₂, less this stack's. The blank's layer has as many cations as this one. What HSE06 adds to the blank is taken from a blank with eight. No cell was tested for whether bonds still join the silica to the hafnia.", "check_against_measurements": "At this dose the method failed its check. With La, Al and Y, mean shifts from the blank were 0.37 V off, where predicting no shift gives 0.29, though the three came out in the measured order. From the stack with no layer, which wasn't the check's zero, they were 0.20 V off. The measured values were interpolated or scaled from other doses, and the other elements and quantities are unchecked at this one. No measured shift was compared for Ag. No measured shift was compared for Lu.", "limits": "There is no silicon channel, gate metal or fixed charge, and the layer was put at the interface by hand. The potentials have no explicit long-range electrostatics. PET-MAD's energies favour large dipoles more than r²SCAN's do, so it probably exaggerates differences between layers. The slab's free faces can set its gap. The melt's height is fixed by an assumed volume for each oxide, which the added thickness mostly repeats.", "note": "This is one small glass. Its step scatters from glass to glass by 0.6 to 1.2 V, depending on the layer, so only the mean of many is a prediction. A state's shares are as the DFT code divides it among the atoms, and another division would give other shares.", "zero_of_the_shifts": "The blank only adds HfO₂ to HfO₂, which should shift nothing, yet its vacuum step lies 0.41 ± 0.05 V from that of the stack with no layer, for an unknown cause. So the zero of these shifts is unsure by about that much, and those from the blank were mostly more negative than the measured ones.", "threshold_shift_of_all_cells_V": {"mean": -1.001, "standard_error": 0.092, "cells": 122, "mean_from_the_stack_with_no_layer": -0.573}, "r2SCAN": {"vacuum_step_hafnia_less_silica_eV": -2.836, "slab_gap_eV": 2.186, "highest_filled_state_shares": {"Si": 0.02, "O": 0.45, "Hf": 0.01, "Lu": 0.01, "Ag": 0.51}, "lowest_empty_state_shares": {"Si": 0.02, "O": 0.43, "Hf": 0.06, "Lu": 0.04, "Ag": 0.45}, "threshold_shift_V": 1.178, "largest_force_left_eV_per_angstrom": 1.121, "dopants": {"Ag": {"effective_coordination_number": 3.13, "oxygen_bond_angstrom": 2.349, "share_of_its_oxygens_on_Si": 0.62, "share_of_its_oxygens_on_Hf": 0.44}, "Lu": {"effective_coordination_number": 4.91, "oxygen_bond_angstrom": 2.186, "share_of_its_oxygens_on_Si": 0.46, "share_of_its_oxygens_on_Hf": 0.54}}, "Si_O_Si_bridges": 39, "oxygens_on_one_Si": 18, "O_O_bonds": 0}, "structure_from_the_learned_potentials": {"cell_angstrom": [10.5, 10.5, 30.0], "elements": "Si O Si Si Si O O O O Si O O Si O O O O O Si O O Si O O Si Si O Si O Si O O O O Si O O Si O Si O O O Si Si O Si Si Si O Si O O O Si O O O O O O O O Si O O O O O Si O O Hf O Hf O O O O O O Hf O O O Hf Hf O Hf O O Hf Hf Hf O O Hf O Hf O O Hf Hf Hf O Hf O O O Hf O O Hf Hf Hf O O O O O O Hf O O Hf O O O O O O O O O O Hf O O Hf Hf O O O O O O O Lu O O Lu O O Ag O O O Ag Lu Ag Lu Ag Lu O Ag Lu Ag O", "tags": "000010011100010000011100110110011101101110000110110000111001101111001000221212122212212122222111211121122122221122122121122111222221111112111111111111111111111111111111", "positions_angstrom": [[8.664, 9.329, 6.461], [10.185, 8.838, 6.4], [7.684, 6.596, 6.314], [7.259, 2.282, 8.74], [7.087, 5.561, 12.012], [2.057, 10.131, 6.382], [5.978, 1.662, 7.947], [0.614, 4.945, 10.174], [2.83, 5.704, 12.546], [1.886, 1.844, 9.322], [9.453, 3.037, 5.468], [3.985, 9.291, 7.858], [4.941, 5.082, 6.488], [7.898, 6.694, 12.824], [10.035, 4.465, 7.717], [1.264, 8.725, 8.446], [8.048, 9.364, 7.981], [1.68, 3.224, 8.514], [7.469, 8.053, 8.781], [6.03, 3.447, 18.568], [3.208, 7.754, 9.78], [6.293, 4.85, 17.657], [6.226, 5.941, 5.971], [8.746, 0.332, 5.851], [5.658, 4.961, 9.535], [4.283, 6.012, 11.963], [8.416, 2.32, 7.625], [9.544, 1.332, 10.693], [4.371, 5.184, 10.538], [5.539, 1.998, 6.401], [4.389, 0.881, 6.13], [4.515, 7.673, 12.128], [2.091, 9.886, 10.811], [8.087, 1.566, 9.959], [3.386, 0.126, 7.172], [2.67, 1.853, 10.817], [0.585, 7.844, 10.833], [2.026, 5.938, 6.335], [9.451, 0.022, 11.629], [5.17, 9.191, 11.883], [6.55, 3.611, 9.366], [6.88, 1.986, 5.478], [7.811, 8.13, 5.713], [4.512, 8.522, 9.159], [0.859, 4.606, 8.631], [9.81, 2.533, 11.775], [9.211, 3.592, 12.862], [1.22, 8.806, 6.825], [2.091, 4.701, 16.001], [6.744, 5.842, 10.434], [9.922, 4.499, 6.088], [8.8, 5.603, 5.692], [1.813, 5.718, 7.936], [5.887, 7.891, 8.64], [2.702, 0.509, 11.803], [10.352, 4.676, 13.146], [6.583, 9.355, 12.606], [4.932, 5.23, 8.091], [3.539, 5.602, 5.869], [0.353, 1.31, 9.668], [5.66, 6.117, 18.571], [0.9, 5.006, 5.571], [5.102, 9.514, 10.304], [1.727, 8.518, 9.963], [8.025, 8.17, 10.248], [7.849, 4.156, 12.177], [4.967, 3.49, 6.177], [1.839, 7.519, 6.082], [4.075, 10.324, 12.428], [8.409, 1.913, 6.054], [7.998, 6.759, 7.929], [3.024, 1.074, 8.415], [6.181, 5.064, 23.007], [7.293, 3.314, 22.716], [4.662, 10.479, 20.347], [10.014, 10.311, 22.519], [3.707, 10.415, 15.21], [7.624, 1.565, 24.53], [3.488, 4.81, 20.299], [4.815, 1.561, 24.482], [10.013, 3.307, 22.514], [3.517, 10.311, 24.105], [2.808, 4.747, 17.491], [2.045, 10.31, 22.713], [7.294, 10.316, 22.717], [4.005, 6.667, 17.089], [0.929, 1.561, 22.996], [3.545, 1.818, 20.221], [0.931, 8.561, 22.998], [2.373, 8.562, 24.528], [2.372, 1.564, 24.521], [8.769, 3.311, 24.103], [0.931, 5.06, 22.996], [9.384, 10.444, 16.829], [0.38, 10.255, 18.682], [8.705, 8.485, 20.509], [6.182, 8.565, 23.005], [5.402, 8.558, 20.697], [9.668, 6.764, 20.461], [8.658, 5.182, 20.087], [4.765, 10.314, 22.522], [1.532, 8.539, 18.904], [1.796, 5.134, 19.248], [8.768, 10.313, 24.105], [7.626, 5.062, 24.532], [3.955, 9.973, 17.139], [10.067, 1.562, 24.475], [4.815, 5.062, 24.481], [2.043, 6.811, 22.714], [6.179, 1.564, 23.006], [0.526, 6.737, 18.81], [0.806, 3.424, 18.862], [3.518, 6.81, 24.106], [3.515, 3.311, 24.105], [9.614, 10.273, 20.37], [10.012, 6.81, 22.515], [4.815, 8.561, 24.478], [3.189, 7.028, 19.072], [2.372, 5.061, 24.527], [8.236, 10.213, 18.565], [8.59, 2.05, 17.441], [8.771, 6.811, 24.106], [7.625, 8.567, 24.532], [0.59, 1.412, 20.872], [4.884, 3.345, 20.413], [7.922, 10.33, 15.565], [4.764, 6.812, 22.522], [10.067, 5.059, 24.471], [4.764, 3.311, 22.523], [2.044, 3.313, 22.71], [10.067, 8.556, 24.474], [0.452, 7.64, 13.685], [3.094, 9.849, 19.206], [1.959, 0.995, 13.17], [5.945, 5.057, 20.955], [2.169, 1.326, 15.217], [0.691, 5.154, 20.934], [7.293, 6.815, 22.722], [4.804, 6.628, 20.377], [7.24, 1.42, 18.781], [6.014, 1.552, 20.758], [0.823, 8.602, 20.805], [7.781, 4.89, 17.046], [8.542, 1.57, 20.285], [0.338, 0.986, 15.829], [5.601, 5.425, 12.768], [2.717, 6.153, 15.505], [0.829, 6.1, 11.951], [2.416, 8.425, 16.972], [2.774, 1.17, 17.188], [8.639, 8.611, 12.068], [0.488, 5.042, 16.141], [8.822, 2.949, 14.313], [1.916, 3.452, 12.43], [9.814, 8.487, 16.697], [5.122, 8.278, 16.817], [5.312, 5.212, 16.37], [7.432, 8.161, 16.901], [9.737, 3.382, 20.41], [5.914, 10.235, 14.758], [9.261, 3.641, 16.221], [2.42, 8.565, 13.426], [1.784, 1.5, 19.085], [5.455, 0.292, 18.45], [8.846, 0.604, 13.72], [0.685, 7.282, 15.673], [6.714, 6.222, 14.823], [2.342, 3.333, 15.199]]}, "structure_after_r2SCAN": {"cell_angstrom": [10.5, 10.5, 30.0], "elements": "Si O Si Si Si O O O O Si O O Si O O O O O Si O O Si O O Si Si O Si O Si O O O O Si O O Si O Si O O O Si Si O Si Si Si O Si O O O Si O O O O O O O O Si O O O O O Si O O Hf O Hf O O O O O O Hf O O O Hf Hf O Hf O O Hf Hf Hf O O Hf O Hf O O Hf Hf Hf O Hf O O O Hf O O Hf Hf Hf O O O O O O Hf O O Hf O O O O O O O O O O Hf O O Hf Hf O O O O O O O Lu O O Lu O O Ag O O O Ag Lu Ag Lu Ag Lu O Ag Lu Ag O", "tags": "000010011100010000011100110110011101101110000110110000111001101111001000221212122212212122222111211121122122221122122121122111222221111112111111111111111111111111111111", "positions_angstrom": [[8.664, 9.329, 6.461], [10.185, 8.838, 6.4], [7.684, 6.596, 6.314], [7.259, 2.282, 8.74], [6.94, 5.545, 12.021], [2.057, 10.131, 6.382], [5.978, 1.662, 7.947], [0.539, 4.868, 10.163], [2.703, 5.735, 12.485], [1.87, 1.831, 9.314], [9.453, 3.037, 5.468], [3.985, 9.291, 7.858], [4.941, 5.082, 6.488], [7.714, 6.639, 12.893], [10.035, 4.465, 7.717], [1.264, 8.725, 8.446], [8.048, 9.364, 7.981], [1.68, 3.224, 8.514], [7.469, 8.053, 8.781], [5.16, 2.465, 18.163], [3.268, 7.641, 9.709], [5.466, 3.856, 17.261], [6.226, 5.941, 5.971], [8.746, 0.332, 5.851], [5.597, 4.926, 9.538], [4.183, 6.018, 11.914], [8.416, 2.32, 7.625], [9.524, 1.318, 10.724], [4.284, 5.113, 10.53], [5.539, 1.998, 6.401], [4.389, 0.881, 6.13], [4.48, 7.662, 12.088], [2.206, 9.812, 10.639], [8.074, 1.587, 9.976], [3.386, 0.126, 7.172], [2.647, 1.817, 10.834], [0.744, 7.721, 10.815], [2.026, 5.938, 6.335], [9.346, 0.017, 11.642], [5.107, 9.185, 11.864], [6.534, 3.608, 9.374], [6.88, 1.986, 5.478], [7.811, 8.13, 5.713], [4.512, 8.522, 9.159], [0.859, 4.606, 8.631], [9.806, 2.59, 11.761], [9.047, 3.52, 12.854], [1.22, 8.806, 6.825], [1.259, 3.937, 15.688], [6.626, 5.855, 10.453], [9.922, 4.499, 6.088], [8.8, 5.603, 5.692], [1.813, 5.718, 7.936], [5.887, 7.891, 8.64], [2.654, 0.397, 11.716], [10.05, 4.709, 13.358], [6.54, 9.348, 12.568], [4.932, 5.23, 8.091], [3.539, 5.602, 5.869], [0.347, 1.3, 9.704], [4.848, 5.149, 18.164], [0.9, 5.006, 5.571], [5.07, 9.527, 10.296], [1.815, 8.417, 9.897], [8.038, 8.11, 10.258], [7.7, 4.117, 12.157], [4.967, 3.49, 6.177], [1.839, 7.519, 6.082], [4.07, 10.384, 12.4], [8.409, 1.913, 6.054], [7.998, 6.759, 7.929], [3.024, 1.074, 8.415], [5.262, 4.067, 22.567], [6.374, 2.317, 22.277], [3.757, 9.504, 19.937], [9.095, 9.315, 22.079], [2.938, 9.667, 14.856], [6.705, 0.568, 24.091], [2.572, 3.867, 19.836], [3.896, 0.565, 24.043], [9.094, 2.31, 22.075], [2.598, 9.314, 23.666], [2.069, 3.842, 17.109], [1.126, 9.314, 22.274], [6.376, 9.319, 22.278], [3.278, 5.688, 16.644], [0.01, 0.564, 22.556], [2.628, 0.851, 19.818], [0.012, 7.564, 22.559], [1.454, 7.566, 24.089], [1.453, 0.567, 24.082], [7.85, 2.315, 23.664], [0.012, 4.063, 22.557], [8.614, 9.631, 16.522], [-0.493, 9.294, 18.262], [7.784, 7.462, 20.098], [5.263, 7.569, 22.565], [4.488, 7.574, 20.285], [8.768, 5.755, 20.022], [7.778, 4.17, 19.616], [3.846, 9.317, 22.083], [0.68, 7.577, 18.466], [0.873, 4.198, 18.756], [7.849, 9.317, 23.666], [6.707, 4.066, 24.093], [3.063, 9.056, 16.761], [9.148, 0.566, 24.036], [3.896, 4.066, 24.042], [1.124, 5.814, 22.275], [5.26, 0.568, 22.566], [-0.377, 5.817, 18.41], [-0.111, 2.485, 18.32], [2.599, 5.814, 23.667], [2.596, 2.314, 23.666], [8.721, 9.226, 19.97], [9.093, 5.814, 22.075], [3.896, 7.564, 24.039], [2.326, 6.108, 18.595], [1.453, 4.064, 24.088], [7.388, 9.251, 18.188], [7.936, 1.26, 17.57], [7.852, 5.815, 23.667], [6.706, 7.571, 24.093], [-0.307, 0.46, 20.432], [3.951, 2.384, 19.972], [7.083, 10.015, 15.421], [3.845, 5.815, 22.082], [9.148, 4.063, 24.032], [3.845, 2.315, 22.084], [1.125, 2.316, 22.271], [9.148, 7.56, 24.035], [-0.243, 7.612, 13.298], [2.185, 8.928, 18.819], [1.628, 0.589, 12.95], [5.027, 4.063, 20.526], [1.368, 0.649, 14.933], [-0.198, 4.138, 20.476], [6.374, 5.818, 22.282], [3.909, 5.646, 19.928], [6.375, 0.432, 18.511], [5.086, 0.593, 20.35], [-0.095, 7.649, 20.384], [6.98, 3.896, 16.683], [7.586, 0.464, 20.102], [-0.483, 0.411, 15.646], [5.446, 5.361, 12.768], [1.834, 5.378, 15.159], [0.657, 5.973, 11.888], [1.434, 7.707, 16.552], [2.044, 0.383, 16.837], [8.651, 8.55, 12.11], [-0.286, 4.267, 16.066], [8.495, 2.649, 14.136], [2.118, 3.442, 12.373], [8.844, 7.694, 16.117], [4.232, 7.391, 16.387], [4.507, 4.224, 15.974], [6.464, 7.569, 16.408], [8.799, 2.313, 19.92], [5.118, 9.962, 14.755], [8.735, 2.675, 16.225], [1.784, 8.411, 13.425], [0.887, 0.548, 18.659], [4.595, -0.709, 18.093], [7.523, 0.827, 13.365], [-0.312, 6.453, 15.033], [6.768, 5.304, 14.793], [1.512, 2.632, 14.801]]}, "run_times": ["melt and quench of 2 cells with the learned potential PET-MAD, 64 runs (168 atoms): 2,308 to 5,326 s each on 4 vCPUs (AMD EPYC, Intel Xeon).", "r²SCAN relaxation, 125 runs (168 atoms): 147 to 1,434 s each on 16 vCPUs (AMD EPYC, Intel Xeon).", "HSE06 single point, 4 runs (168 atoms): 546 to 1,213 s each on 16 vCPUs (AMD EPYC, Intel Xeon)."]}